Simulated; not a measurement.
{"series": "A molecule breaks one of a surface atom's bonds (the etchant: HF; the proton's relay: NH₃; the surface: amorphous Si₃N₄ with 4.3 NH₂ and 4.3 NH per nm²; the site: 1; the bond: to *N (a back bond); the atom's bonds to the solid: 3)", "what_changes": "the atom's end groups", "about": "These values are gathered from the members' own records, and the series may have further members that aren't given here. A pair of members is compared in the methods that have both. The methods disagree on it if two put it in opposite orders, each by more than any stated margin, and it's otherwise too close to tell if one is within that margin. Signs are counted likewise. A percentage is null where the mean size is within the margin. Agreement between methods doesn't show that they're right.", "quantities": [{"quantity": "the adsorption energy, in eV", "methods_and_checks": ["Plane-wave PAW DFT on slabs in VASP 6.6.1, with no zero-point terms. A learned potential proposed the structures, r²SCAN+rVV10 converged them, and any other method is a single point on those. Where 17 saddles from the same search were set against experiments, mostly for small molecules on silicon and metals, r²SCAN+rVV10's energy from the gas was off by 0.38 eV on average (70% of their mean size), and too low in 16. Against seven measured activation energies of eliminations from silanes, halodisilanes and germanes in the gas, r²SCAN+rVV10 with zero-point terms was off by 0.18 eV on average (8%), and missed our mark on the changes between like reactions (0.28 eV off, or about 100% of their mean size). On those molecules ωB97M-V (7%) and CCSD(T) (5%) met our marks. The highest step of one atom's removal didn't predict the measured activation energies of eight whole etches of Si and SiO₂, and missed our mark. Three of those, all by halogens or their atoms, had a stage for which no path to a stable product was found, and the other five were off by 0.8 eV on average (about 80%). These checks, and any counts of repeated searches, are from calculations in our DFT code, another code. The quickest 26 of 28 steps that were searched afresh in both codes had the same sort of outcome, though in one a search found only a part of the path. Their r²SCAN+rVV10 barriers and other energies differed by a mean 0.018 eV (under 2%), and by at most 0.05 eV but for two reaction energies (0.13 and 0.28 eV), whose searches probably found different products. The other 2 weren't compared. RPBE has no dispersion term, so can put a state that dispersion binds, as it does a large adsorbed molecule, far too high. The methods' agreement is therefore also counted without it."], "members": [{"member": "(NH₂)", "note": "Its own record lists a doubt. Its path starts with one bond already parted, for which no saddle was located. Its adsorbed state has a molecule bonded to another atom than the reacting one, and a rise from there includes any release of that.", "r²SCAN+rVV10": -1.69, "HSE06-D3(BJ)": -1.59, "rev-vdW-DF2": -1.62, "RPBE": -0.73}, {"member": "F", "note": "Its own record lists a doubt.", "r²SCAN+rVV10": -1.57, "HSE06-D3(BJ)": -1.48, "rev-vdW-DF2": -1.5, "RPBE": -0.7}], "agreement": {"margin": 0.03, "all methods but RPBE": {"on_each_member's_sign": {"agree": 2, "disagree": 0}, "on_each_pair's_order": {"agree": 1, "disagree": 0}}, "all methods": {"on_each_member's_sign": {"agree": 2, "disagree": 0}, "on_each_pair's_order": {"agree": 0, "disagree": 0, "too_close_to_tell": 1}}, "HSE06-D3(BJ) against r²SCAN+rVV10": {"on_each_member's_sign": {"agree": 2, "disagree": 0}, "on_each_pair's_order": {"agree": 1, "disagree": 0}, "mean_difference": 0.095, "mean_absolute_difference_as_percent_of_the_mean_size": 5.8, "mean_absolute_difference_in_changes_between_members_as_percent_of_their_mean_size": 8.3}, "rev-vdW-DF2 against r²SCAN+rVV10": {"on_each_member's_sign": {"agree": 2, "disagree": 0}, "on_each_pair's_order": {"agree": 1, "disagree": 0}, "mean_difference": 0.07, "mean_absolute_difference_as_percent_of_the_mean_size": 4.3, "mean_absolute_difference_in_changes_between_members_as_percent_of_their_mean_size": 0.0}, "RPBE against r²SCAN+rVV10": {"on_each_member's_sign": {"agree": 2, "disagree": 0}, "on_each_pair's_order": {"agree": 0, "disagree": 0, "too_close_to_tell": 1}, "mean_difference": 0.915, "mean_absolute_difference_as_percent_of_the_mean_size": 56.1, "mean_absolute_difference_in_changes_between_members_as_percent_of_their_mean_size": 75.0}}}, {"quantity": "the reaction energy, in eV", "methods_and_checks": ["Plane-wave PAW DFT on slabs in VASP 6.6.1, with no zero-point terms. A learned potential proposed the structures, r²SCAN+rVV10 converged them, and any other method is a single point on those. Where 17 saddles from the same search were set against experiments, mostly for small molecules on silicon and metals, r²SCAN+rVV10's energy from the gas was off by 0.38 eV on average (70% of their mean size), and too low in 16. Against seven measured activation energies of eliminations from silanes, halodisilanes and germanes in the gas, r²SCAN+rVV10 with zero-point terms was off by 0.18 eV on average (8%), and missed our mark on the changes between like reactions (0.28 eV off, or about 100% of their mean size). On those molecules ωB97M-V (7%) and CCSD(T) (5%) met our marks. The highest step of one atom's removal didn't predict the measured activation energies of eight whole etches of Si and SiO₂, and missed our mark. Three of those, all by halogens or their atoms, had a stage for which no path to a stable product was found, and the other five were off by 0.8 eV on average (about 80%). These checks, and any counts of repeated searches, are from calculations in our DFT code, another code. The quickest 26 of 28 steps that were searched afresh in both codes had the same sort of outcome, though in one a search found only a part of the path. Their r²SCAN+rVV10 barriers and other energies differed by a mean 0.018 eV (under 2%), and by at most 0.05 eV but for two reaction energies (0.13 and 0.28 eV), whose searches probably found different products. The other 2 weren't compared. RPBE has no dispersion term, so can put a state that dispersion binds, as it does a large adsorbed molecule, far too high. The methods' agreement is therefore also counted without it."], "members": [{"member": "(NH₂)", "note": "Its own record lists a doubt. Its adsorbed state has a molecule bonded to another atom than the reacting one, and a rise from there includes any release of that. It's to the lowest product found, which is at another bond or site than the path. The path's own is -0.52 eV in r²SCAN+rVV10. ", "r²SCAN+rVV10": -2.14, "HSE06-D3(BJ)": -1.98, "rev-vdW-DF2": -1.9, "RPBE": -1.66}, {"member": "F", "note": "Its own record lists a doubt. It's to the lowest product found, which is at another bond or site than the path. The path's own is -0.40 eV in r²SCAN+rVV10.", "r²SCAN+rVV10": -2.08, "HSE06-D3(BJ)": -1.93, "rev-vdW-DF2": -1.84, "RPBE": -1.58}], "agreement": {"margin": 0.03, "all methods but RPBE": {"on_each_member's_sign": {"agree": 2, "disagree": 0}, "on_each_pair's_order": {"agree": 1, "disagree": 0}}, "all methods": {"on_each_member's_sign": {"agree": 2, "disagree": 0}, "on_each_pair's_order": {"agree": 1, "disagree": 0}}, "HSE06-D3(BJ) against r²SCAN+rVV10": {"on_each_member's_sign": {"agree": 2, "disagree": 0}, "on_each_pair's_order": {"agree": 1, "disagree": 0}, "mean_difference": 0.155, "mean_absolute_difference_as_percent_of_the_mean_size": 7.3, "mean_absolute_difference_in_changes_between_members_as_percent_of_their_mean_size": 16.7}, "rev-vdW-DF2 against r²SCAN+rVV10": {"on_each_member's_sign": {"agree": 2, "disagree": 0}, "on_each_pair's_order": {"agree": 1, "disagree": 0}, "mean_difference": 0.24, "mean_absolute_difference_as_percent_of_the_mean_size": 11.4, "mean_absolute_difference_in_changes_between_members_as_percent_of_their_mean_size": 0.0}, "RPBE against r²SCAN+rVV10": {"on_each_member's_sign": {"agree": 2, "disagree": 0}, "on_each_pair's_order": {"agree": 1, "disagree": 0}, "mean_difference": 0.49, "mean_absolute_difference_as_percent_of_the_mean_size": 23.2, "mean_absolute_difference_in_changes_between_members_as_percent_of_their_mean_size": 33.3}}}]}